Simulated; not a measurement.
{"formula": "K2CaCuBr5", "space_group": "Cmc2_1", "property": "band gap", "method": {"name": "HSE06, without phonons or spin–orbit coupling, but for the values that name the coupling", "program": "dft", "known_error": "In our tests on 80 compounds of Cu or Ag, HSE06 missed the measured gap by 0.35 eV on average, and was usually too narrow."}, "notes": ["The remaining notes are on the crystal's structure and ground state.", "r²SCAN binds monovalent Cu in halides too weakly against divalent Cu and the metal, by 0.3 to 0.5 eV for each Cu atom in our tests against measurement. So it makes the real CuCl, CuBr and CuI unstable, and halides with less Cu too stable."], "values": {"band_gap_eV": 3.83, "gap_type": "direct", "valence_top_at": "Γ", "conduction_bottom_at": "Γ", "least_direct_gap_eV": 3.83, "band_gap_with_spin_orbit_eV": 3.8}, "structure": {"cell": {"a": 4.225, "b": 18.598, "c": 13.401}, "sites": [["K", "4a", 0, 0.1159, 0], ["K", "4a", 0, 0.1201, 0.3542], ["Ca", "4a", 0, 0.1947, 0.6664], ["Cu", "4a", 0, 0.4446, 0.2641], ["Br", "4a", 0, 0.0397, 0.6719], ["Br", "4a", 0, 0.2993, 0.0194], ["Br", "4a", 0, 0.3096, 0.3171], ["Br", "4a", 0, 0.3471, 0.6768], ["Br", "4a", 0, 0.5015, 0.4243]], "relaxed_in": "r²SCAN+rVV10", "starting_structure": "a calculated one from the Alexandria database"}, "ground_state": {"method": "r²SCAN+rVV10", "program": "dft", "energy_above_hull_meV_per_atom": 6, "band_gap_eV": 2.63, "magnetic_order": "none"}, "notes_on_the_results": {"notes": ["The gap with spin–orbit coupling is HSE06's, less the 0.03 eV that the coupling takes from the gap in r²SCAN on this structure."]}, "run_times": {"this_property": ["HSE06 single point with band energies (18 atoms, 20 k-points, bands at 3 k-points): 62 s on 16 vCPUs (AMD EPYC).", "r²SCAN single point, 2 runs (18 atoms): 24 s (20 k-points) and 54 s (80 k-points) on 4 vCPUs (Intel Xeon).", "r²SCAN single point with band energies (18 atoms, 20 k-points, bands at 54 k-points): 28 s on 16 vCPUs (Intel Xeon).", "r²SCAN single point with band energies (18 atoms, 20 k-points, bands at 5 k-points): 15 s on 4 vCPUs (Intel Xeon).", "r²SCAN+SOC single point with band energies (18 atoms, 20 k-points, with a search for the band edges over many further k-points): 4.3 min on 16 vCPUs (Intel Xeon).", "Together these used 99 vCPU-minutes.", "Of these, the runs added for a study of the band edges with spin–orbit coupling (methods run: r²SCAN, r²SCAN+SOC) used 82 vCPU-minutes.", "A calculation may also rest on runs that weren't added for it."]}}